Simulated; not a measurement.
{"formula": "YAuAl", "space_group": "P-6m2", "property": "orbital make-up of the electronic states", "method": {"name": "r²SCAN, with Löwdin's projections of the states", "program": "our DFT code", "known_error": "In our tests on 61 crystals, our DFT code and VASP agreed within 0.05 eV on a centre and 1 point on a share nine times in ten, but another choice of orbitals often changes a share by 10 to 60% of itself, and typically moves a centre by 0.1 eV, or by 0.3 for an early metal's d and 0.7 for a metal's p."}, "notes": ["Our DFT code projects the states on free atoms' orbitals, made orthogonal by Löwdin's method, and our own script averages over energy, so counts and shares are approximate.", "A shell's centre is the mean energy of the middle 80% of its filled states, over all its element's atoms, and its marks are the means around their 10% and 90% points. Its count includes its share of the bonds, so a formally empty shell has one too.", "Energies are from the Fermi level, and states are counted down to −12 eV, or −17 for Y 4d and Al 3p. A shell may have gaps between its marks, so its centre is a mean and needn't be a level. Weight in a distant band can pull a mark far out, and the centre too.", "Densities of states are of both spins, and are converged to about 5%, except beside narrow peaks and in dips. Those at the Fermi level are averaged over about 0.1 eV, so beside a steep edge they take in its tail.", "The rest of the states lies in shells that aren't named, such as most elements' outer s, or in no orbital, as between the atoms. Most metals' empty p shells aren't projected on, so their neighbours' counts and shares take in part of that weight.", "The d shell of Y is wide enough to take in part of the neighbours' states, so its weight in the filled states and at the Fermi level can be too high.", "These states are calculated without spin–orbit coupling, which would split Au 5d."], "caution": "The crystal's structure or ground state is in some doubt; see the notes after the results.", "structure": {"cell": {"a": 4.512, "c": 7.201}, "sites": [["Y", "1a", 0, 0, 0], ["Y", "1b", 0, 0, 0.5], ["Au", "2h", "1/3", "2/3", 0.2439], ["Al", "2i", "2/3", "1/3", 0.2755]], "relaxed_in": "r²SCAN", "starting_structure": "a calculated one from the Alexandria database"}, "values": {"filled_shells": {"Y 4d": {"electrons_per_atom": 2.1, "centre_eV": -2.46, "lower_mark_eV": -6.2, "upper_mark_eV": -0.3}, "Au 5d": {"electrons_per_atom": 9.5, "centre_eV": -5.19, "lower_mark_eV": -5.9, "upper_mark_eV": -4.1}, "Al 3p": {"electrons_per_atom": 2.5, "centre_eV": -2.43, "lower_mark_eV": -6.0, "upper_mark_eV": -0.5}}, "states_at_the_fermi_level_per_eV_per_atom": 0.35, "mean_states_per_eV_per_atom_in_ranges_from_the_fermi_level": {"−1.5 to 0 eV": 0.59, "−0.3 to 0 eV": 0.37, "0 to 0.3 eV": 0.44, "0 to 1.5 eV": 0.46}, "shares_at_the_fermi_level_percent": {"Y 4d": 57, "Al 3p": 21, "Au 5d": 5, "the rest": 17}, "states_at_the_fermi_level_per_eV_per_atom_of_its_element": {"Y 4d": 0.6, "Au 5d": 0.054, "Al 3p": 0.22}}, "ground_state": {"method": "r²SCAN", "program": "our DFT code", "energy_above_hull_meV_per_atom": 38, "magnetic_order": "none"}, "notes_on_the_results": {"notes": ["Within 1.5 eV of the Fermi level the density of states, per eV and atom and averaged over about 0.1 eV, is highest (0.77) at −0.50 eV. It stays above half of that from −1.53 to −0.18 eV, which reaches beyond those 1.5 eV. Within 1.5 eV of the Fermi level it is lowest (0.30) at +0.70 eV.", "The remaining notes are on the crystal's structure and ground state.", "The crystal lies 38 meV per atom above another structure of this formula, one from the Materials Project in space group Pnma."]}, "run_times": {"this_property": ["Our DFT code, r²SCAN single point with density of states (6 atoms, 405 k-points, 2,601-point k-mesh for the density of states): 59 s on 4 vCPUs (Intel Xeon)."]}}